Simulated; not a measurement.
{"title": "A matched pair for the selective deposition of Co: CoCp(CO)₂, with SiMe₂(NMe₂)₂ as the inhibitor, on Ru(0001) and on SiOCH", "precursor": "CoCp(CO)₂ [dicarbonyl(cyclopentadienyl)cobalt]", "inhibitor": "SiMe₂(NMe₂)₂ [bis(dimethylamino)dimethylsilane]", "co-reactant": "H₂ [hydrogen]", "series": ["Selective deposition: each precursor, after SiMe₂(NMe₂)₂ [bis(dimethylamino)dimethylsilane], on two surfaces. The first is bare Ru(0001), and the second is methylated amorphous SiO₂ (a model of SiOCH), with 2.8 Si–CH₃ and 1.4 OH per nm²", "Selective deposition: CoCp(CO)₂ [dicarbonyl(cyclopentadienyl)cobalt], after each inhibitor, on two surfaces. The first is bare Ru(0001), and the second is methylated amorphous SiO₂ (a model of SiOCH), with 2.8 Si–CH₃ and 1.4 OH per nm²"], "method": "Plane-wave PAW DFT, on periodic slabs. Learned potentials quenched any glass and proposed the poses and paths, and r²SCAN+rVV10 refined the lowest, so it gives the structures, bond lengths and charges. The other functionals' energies are single points on those structures, with hybrids only where the slab has a gap. A lower pose or path may exist, and only a few sorts of first reaction were searched. On a layer those were up to three sorts at what is left of the surface, and one attack on the inhibitor.", "known_errors": "Such calculations failed our test of whether they predict a measured selectivity. A kinetic rule, which we fixed beforehand, turned their energies into a call of growth on one surface, on the other, or with no selectivity. It was right for 22 of 50 published cases (44%), where always saying “no selectivity” is right for 25. Of the 25 selective cases it got 6 and had 3 backwards, and it called 9 of the other 25 selective. Where all the functionals agreed it was right for 19 of 38. On 24 further cases it got 11, as does that same guess. This tests the slabs, the energies and that rule together, and says nothing of any one energy's accuracy. The simpler comparisons of rates that are given here weren't tested themselves, and neither they nor the methods' agreement should be read as a forecast of whether or where a film grows. Each surface is one small, ideal patch, which is taken to stay as it is. A rate is that of the most reactive site that was found, however scarce, so a face with few such sites can seem as reactive as one with many. Steps, grain boundaries, dirt, later reactions, the precursor's decomposition in the gas and the growth of nuclei are left out, so a ratio of first steps' rates isn't a film's selectivity. This method's transition states missed our check against measurements: r²SCAN+rVV10 put 18 of 19, mostly of small molecules on silicon and metals, lower against the gas than experiments do, and was off by 0.38 eV on average (76% of their mean size, or 3.7 decades in a rate at 250 °C), and rev-vdW-DF2 by 0.30 eV (59%). A second check judged r²SCAN+rVV10's mean errors by pass marks that we fixed beforehand. Its measurements are mostly of small molecules, and its desorptions mostly of weakly bound ones, near 200 K. The 55 free-energy barriers to desorption from metals were 22% off, mostly too high, which passes, but is no better than guessing one value for all (rev-vdW-DF2 was 30% off, mostly too low, and misses). Without Au and Ag r²SCAN+rVV10's error is 32%, which would miss. The 31 on bare oxides and graphite were 18% off, which passes (rev-vdW-DF2 was 29% off, and misses). The 20 prefactors of desorption were 1.5 decades off, mostly too high, which only just passes, but is no better than guessing one value for all. The 16 free-energy barriers to a first reaction on metals were 26% off, mostly too low, which misses (rev-vdW-DF2 was 26% off, mostly too low, and misses). The 14 free-energy barriers to a layer's decomposition on metals were 51% off, mostly too high, which misses, and is no better than guessing one value for all (rev-vdW-DF2 was 50% off, and misses). The worst was four times too high, in a perfect layer that left its fragments no free site, and 3 more layers gave no value. The 10 chances that a precursor reacts at a collision were 4.2 decades off, too high in 8, which misses, and is no better than guessing one value for all (rev-vdW-DF2 was 4.0 decades off, too high in 8, and misses). About half of those references are our estimates from the dose that saturates a face, whereas the calculation is for its best site. The 12 chances that H₂ or CH₄ reacts at a collision with a metal were 1.6 decades off, too high in 12, which passes (rev-vdW-DF2 was 1.0 decades off, too high in 10, and passes). The 43 full layers' densities were 27% off, which misses. On metals the outcome was right for 42 of 43 molecules that react on heating, and 18 of 27 that leave whole, which misses. Another 5 of its slowest cases hadn't ended. No rate was checked for a precursor of Mo, Ru or Hf, on a native oxide, or for any precursor on a layer. The SiOCH slab may not be in its lowest form. ", "definitions": "Energies are electronic ones, in eV, with no zero-point term. A binding energy, a top and a reaction energy count from the surface and the molecule apart, and are negative where they lie lower. A reaction's top is its highest saddle, or what stands in for one, and its products may lie higher still. Its barrier is that top above the whole molecule's bound state, as it's given. No barrier was searched between that state and the gas or a path's start, so the desorption barrier is taken as the binding's size. A reaction's values are those of the site where its path was followed, and its product may lie lower at another. A table of the fastest reaction's rates takes each method's own fastest at each temperature. But on a layer each reaction's way in from the gas was followed too, and gives the top where it's the harder step. A layer's loss counts from the intact layer, with any co-reactant apart. It's that of one of the better-held molecules, so a weaker one may go sooner, and the last ones later. A method that has no value for it is given r²SCAN+rVV10's in the fates. Those and the uptakes are a freshly dosed layer's, before any co-reactant. A star marks what is bound to the surface, and ·H a molecule or ligand that has taken up a hydrogen.", "rates": {"about": "Rates are by transition-state theory, from each named method's energies on r²SCAN+rVV10's structures, with a value for each temperature. The spread is the range of the methods' logarithms. rev-vdW-DF2 and optB88-vdW are close kin, so their agreement shows little. Gases are ideal, with their translation, rigid rotation, symmetry number and spin. Calculated vibrations are r²SCAN+rVV10's harmonic ones, of the whole molecule and of the surface's light atoms that it engages. A small imaginary one counts as real, and any under 50 cm⁻¹ is raised to that. Estimated vibrations come from a rule of ours, which turns a gas's rigid motions into soft vibrations and is fitted to calculated ones, so their prefactors are only typical ones. On 919 calculated states, most of them outside that fit, it misses the free energy's thermal part by 12% on average (about 13-fold in a rate at 280 °C), and by far more with bulky ligands, so it's shifted to match a like calculated state where there is one. For a bulky precursor that is bonded or reacting on an insulator's layer, that shift instead comes from fits of ours to how tightly its structure is held, made on about 4,000 calculated states. With each face left out in turn, they miss those states' thermal part by 5% on average (about threefold in a rate at 250 °C). They're less sure in the most crowded states, and at a top that is no saddle. On a conductor's layer the same fits are used, and are less sure, since they were made on insulators. They're corrected there by half of their mean miss on the clean face, for that precursor or else for others. Every site is taken to cover 0.2 nm², to match the calculated one, to ignore its neighbours and to trap each molecule that strikes it while it's empty. Desorption follows from that by detailed balance. “At once” marks a constant over kT/h, about 10¹³ s⁻¹, where this theory fails and no spread is given. A reaction's rate is how fast an unreacted site is converted for good, if that were its only reaction. A product can fall back until its by-product leaves, or until a further step uses it up, which is assumed to take a second. Only the time that a site spends unreacted is counted, unless a reaction's note says otherwise, so a rate can exceed that step's. A reaction with no barrier, whose product lies below the bound molecule, is taken straight from the gas, with no wait as that molecule, so its rate is an upper limit. A layer's group that leaves as a molecule counts as lost only once it's in the gas. An H atom that splits off an arriving molecule on a metal is assumed not to return. The rate includes the wait for a molecule, so it can't exceed the collisions, and methods that all reach that limit may still differ on the barrier. Tunnelling, other conformers and a weakly bound molecule's free gliding are left out, so the spread isn't the whole error. These are single steps on an ideal face, and not rates of growth.", "celsius": [150, 250, 350], "pressures_Pa": {"precursor": 10, "inhibitor": 100, "co-reactant": 100}}, "surfaces": {"Ru(0001)": {"is": "bare Ru(0001)", "work_function_eV": {"r²SCAN+rVV10": 5.15}}, "SiOCH": {"is": "methylated amorphous SiO₂ (a model of SiOCH), with 2.8 Si–CH₃ and 1.4 OH per nm²", "note": "This is one patch of 1.5 nm² of one glass, whose sites differ from each other and from other patches'. It has strained small rings, and hollows about 5 Å deep. Its methyls are all on top, where a real low-k film also has them inside, and often pores.", "slab's_band_edges_from_the_vacuum_eV": {"r²SCAN+rVV10": {"highest_filled": -7.73, "lowest_empty": -1.43}, "HSE06-D3(BJ)": {"highest_filled": -8.57, "lowest_empty": -1.24}}}}, "precursor_on_the_clean_surfaces": {"Ru(0001)": {"cell": "1.01 nm², 64 atoms before the gas, 3×3 k-points and 540 eV", "whole_molecule": {"held_by": "6 bonds between its C and the face's Ru, 3 bonds between its Co and the face's Ru and 2 bonds between its O and the face's Ru", "shortest_distances_Å": {"its C to the face's Ru": 2.12, "its Co to the face's Ru": 2.62, "its O to the face's Ru": 2.16}, "its_most_stretched_bond": "Co–C, by 11%", "bader_charge_of_the_bound_molecule_e": -0.98, "binding_energy_eV": {"r²SCAN+rVV10": -3.85, "rev-vdW-DF2": -3.34, "optB88-vdW": -3.14, "spread": "0.71 eV (18%)"}, "vibrations": "calculated", "desorption": {"log10_prefactor_per_second_at_250_C": 19.5, "log10_rate_constant_per_second": {"r²SCAN+rVV10": [-26.2, -17.4, -11.5], "rev-vdW-DF2": [-20.0, -12.5, -7.4], "optB88-vdW": [-17.7, -10.6, -5.8], "spread": [8.5, 6.8, 5.7]}}}, "fastest_reaction_by_r²SCAN+rVV10_at_250_C": {"equation": "CoCp(CO)₂ → Co(C₅H₅)(CO)* + CO*", "doubts": ["Some of these results are doubtful; see the notes after them."], "sort": "scission of its Co–CO bond", "bader_charge_of_the_gas's_atoms_at_its_end_e": -0.82, "reaction_energy_eV": {"r²SCAN+rVV10": -4.2, "rev-vdW-DF2": -3.73, "optB88-vdW": -3.6, "spread": "0.60 eV (14%)"}, "vibrations": "calculated", "notes_on_the_results": {"doubts": ["No barrier was found on the path to its product, so its rate is an upper limit."]}}, "other_reactions": [{"equation": "CoCp(CO)₂ → C₇H₄CoO₂* + H*, by C–H scission", "doubts": ["Some of these results are doubtful; see the notes after them."], "r²SCAN+rVV10": {"reaction_energy_eV": -3.81}, "notes_on_the_results": {"doubts": ["Another proposed path, which might be lower, came to nothing in DFT."]}}]}, "SiOCH": {"cell": "1.45 nm², 109 atoms before the gas, 1×1 k-points and 540 eV", "whole_molecule": {"held_by": "no bond or hydrogen bond, going by distances", "shortest_distances_Å": {"its C to the face's H": 2.5}, "bader_charge_of_the_bound_molecule_e": 0.03, "binding_energy_eV": {"r²SCAN+rVV10": -0.75, "rev-vdW-DF2": -0.63, "optB88-vdW": -0.94, "HSE06-D3(BJ)": -0.82, "ωB97M-V": -0.81, "spread": "0.31 eV (41%)"}, "vibrations": "calculated", "desorption": {"log10_prefactor_per_second_at_250_C": 17.6, "log10_rate_constant_per_second": {"r²SCAN+rVV10": [10.1, 11.5, 12.5], "rev-vdW-DF2": [11.4, 12.6, "at once"], "optB88-vdW": [7.8, 9.7, 10.9], "HSE06-D3(BJ)": [9.2, 10.8, 11.9], "ωB97M-V": [9.3, 10.9, 11.9], "spread": [3.6, 2.9, null]}}}, "fastest_reaction_by_r²SCAN+rVV10_at_250_C": {"equation": "O–H* + CoCp(CO)₂ → O–Co(CO)₂* + CpH", "sort": "exchange of its C₅H₅ with the face's O–H", "lengths_at_its_top_Å": {"O–H, parting": 1.38, "H–C, forming": 1.28, "Co–O, forming": 1.88}, "reaction_energy_with_the_by_product_in_the_gas_eV": {"r²SCAN+rVV10": 1.64, "rev-vdW-DF2": 1.52, "optB88-vdW": 1.27, "HSE06-D3(BJ)": 1.38, "ωB97M-V": 1.47, "spread": "0.37 eV (23%)"}, "desorption_barrier_of_the_by_product_eV": {"r²SCAN+rVV10": 0.84, "rev-vdW-DF2": 0.72, "optB88-vdW": 0.83, "HSE06-D3(BJ)": 0.71, "ωB97M-V": 0.82, "spread": "0.13 eV (15%)"}, "vibrations": "calculated", "log10_prefactor_per_second_at_250_C": 12.6}, "other_reactions": [{"equation": "CoCp(CO)₂ → Co(C₅H₅)(CO)* + CO", "r²SCAN+rVV10": {"reaction_energy_with_the_by_product_in_the_gas_eV": 1.65}}]}}, "inhibitor_on_the_clean_surfaces": {"Ru(0001)": {"cell": "1.01 nm², 64 atoms before the gas, 3×3 k-points and 510 eV", "whole_molecule": {"held_by": "2 bonds between its N and the face's Ru", "shortest_distances_Å": {"its N to the face's Ru": 2.3}, "its_most_stretched_bond": "Si–N, by 4%", "bader_charge_of_the_bound_molecule_e": 0.05, "binding_energy_eV": {"r²SCAN+rVV10": -2.08, "rev-vdW-DF2": -1.63, "optB88-vdW": -1.66, "spread": "0.45 eV (22%)"}, "vibrations": "calculated", "desorption": {"log10_prefactor_per_second_at_250_C": 20.5, "log10_rate_constant_per_second": {"r²SCAN+rVV10": [-3.6, 1.0, 4.1], "rev-vdW-DF2": [1.7, 5.3, 7.8], "optB88-vdW": [1.4, 5.0, 7.5], "spread": [5.3, 4.3, 3.7]}}}, "fastest_reaction_by_r²SCAN+rVV10_at_250_C": {"equation": "SiMe₂(NMe₂)₂ → C₆H₁₇N₂Si* + H*, by C–H scission", "doubts": ["Some of these results are doubtful; see the notes after them."], "sort": "scission of one of its C–H bonds", "lengths_at_its_top_Å": {"C–H, parting": 1.42}, "bader_charge_of_the_gas's_atoms_at_its_end_e": -0.55, "reaction_energy_eV": {"r²SCAN+rVV10": -2.75, "rev-vdW-DF2": -2.23, "optB88-vdW": -2.15, "spread": "0.60 eV (22%)"}, "vibrations": "calculated", "log10_prefactor_per_second_at_250_C": 12.3, "notes_on_the_results": {"doubts": ["Its reaction energy is that of a lower form of the product, to which no way was calculated."]}}, "other_reactions": [{"equation": "SiMe₂(NMe₂)₂ → SiMe₂(NMe₂)* + NMe₂*", "r²SCAN+rVV10": {"reaction_energy_eV": -2.41}, "notes_on_the_results": {"doubts": ["At 250 °C its product mostly falls back."]}}]}, "SiOCH": {"cell": "1.45 nm², 109 atoms before the gas, 1×1 k-points and 540 eV", "whole_molecule": {"held_by": "1 hydrogen bond between its N and the face's H", "shortest_distances_Å": {"its N to the face's H": 1.6}, "bader_charge_of_the_bound_molecule_e": 0.1, "binding_energy_eV": {"r²SCAN+rVV10": -0.92, "rev-vdW-DF2": -0.86, "optB88-vdW": -1.1, "HSE06-D3(BJ)": -0.95, "ωB97M-V": -0.9, "spread": "0.24 eV (26%)"}, "vibrations": "calculated", "desorption": {"log10_prefactor_per_second_at_250_C": 18.3, "log10_rate_constant_per_second": {"r²SCAN+rVV10": [8.5, 10.4, 11.6], "rev-vdW-DF2": [9.1, 10.8, 12.0], "optB88-vdW": [6.3, 8.6, 10.1], "HSE06-D3(BJ)": [8.0, 10.0, 11.3], "ωB97M-V": [8.6, 10.5, 11.7], "spread": [2.8, 2.2, 1.9]}}}, "fastest_reaction_by_r²SCAN+rVV10_at_250_C": {"equation": "O–H* + SiMe₂(NMe₂)₂ → O–SiMe₂(NMe₂)* + HNMe₂", "sort": "exchange of its NMe₂ with the face's O–H", "lengths_at_its_top_Å": {"O–H, parting": 1.72, "H–N, forming": 1.04, "Si–O, forming": 2.26}, "reaction_energy_with_the_by_product_in_the_gas_eV": {"r²SCAN+rVV10": -1.1, "rev-vdW-DF2": -1.01, "optB88-vdW": -1.2, "HSE06-D3(BJ)": -1.18, "ωB97M-V": -1.14, "spread": "0.19 eV (17%)"}, "desorption_barrier_of_the_by_product_eV": {"r²SCAN+rVV10": 0.42, "rev-vdW-DF2": 0.39, "optB88-vdW": 0.57, "HSE06-D3(BJ)": 0.47, "ωB97M-V": 0.46, "spread": "0.18 eV (43%)"}, "vibrations": "calculated", "log10_prefactor_per_second_at_250_C": 11.1}}}, "inhibitor_layers": {"Ru(0001)": {"form": "a layer of SiC₆H₁₇N₂ from SiMe₂(NMe₂)₂, held by C–Ru and N–Ru bonds (SiMe₂(NMe₂)₂ → SiC₆H₁₇N₂* + ½ H₂)", "molecules_in_the_cell": 3, "molecules_per_nm2": 1.9, "height_Å": 5.5, "bonds_to_the_face": {"C–Ru": {"for_each_molecule": 1.7, "mean_Å": 2.22}, "N–Ru": {"for_each_molecule": 1.3, "mean_Å": 2.29}}, "share_of_the_face_hidden_from_above": 0.93, "widest_opening_from_above_Å": 1.3, "widest_opening_with_one_missing_Å": 5.4, "energy_of_adding_the_first_eV": {"r²SCAN+rVV10": -2.2, "rev-vdW-DF2": -1.79, "optB88-vdW": -1.77, "spread": "0.43 eV (20%)"}, "loss_by_heat": {"equation": "C₆H₁₇N₂Si* → CH₂* + C₅H₁₅N₂Si*", "doubts": ["Only the scission of one of each molecule's Si–C bonds was searched. Its other bonds may part far sooner.", "Some of these results are doubtful; see the notes after them."], "reaction_energy_eV": {"r²SCAN+rVV10": -0.59, "rev-vdW-DF2": -0.53, "optB88-vdW": -0.32, "spread": "0.27 eV (46%)"}, "vibrations": "calculated and estimated", "log10_rate_of_crossing_its_top_per_molecule_per_second": {"r²SCAN+rVV10": [10.8, 11.1, 11.4], "rev-vdW-DF2": [10.8, 11.2, 11.4], "optB88-vdW": [8.9, 9.6, 10.1], "spread": [1.9, 1.6, 1.3]}, "notes_on_the_results": {"doubts": ["By r²SCAN+rVV10 at 250 °C its product mostly falls back, so its rate of crossing is an upper limit on its decomposing by this path.", "In C₆H₁₇N₂Si* → CH₂* + C₅H₁₅N₂Si* nothing was followed to the gas. Its products were reached by no joined path, and may still lie far above their lowest places. So the molecule may decompose nearly as fast as it crosses that top.", "Its reaction energy is that of a lower form of the product, to which no way was calculated."]}}, "loss_by_H₂": {"equation": "C₆H₁₇N₂Si* + H₂ → SiMe₂(NMe₂)₂ + H*", "doubts": ["Some of these results are doubtful; see the notes after them."], "reaction_energy_with_the_by_product_in_the_gas_eV": {"r²SCAN+rVV10": 0.63, "rev-vdW-DF2": 0.38, "optB88-vdW": 0.56, "spread": "0.25 eV (40%)"}, "vibrations": "calculated", "log10_rate_per_molecule_per_second": {"r²SCAN+rVV10": [0.7, 1.6, 2.1], "rev-vdW-DF2": [0.1, 0.9, 1.4], "optB88-vdW": [-0.5, 0.5, 1.1], "spread": [1.2, 1.1, 1.0]}, "notes_on_the_results": {"doubts": ["The layer is crowded, in that its weakest molecule gains 1.4 eV less than a lone one in r²SCAN+rVV10. Any one molecule's loss can relieve that, so a fast loss may only thin the layer."]}}}, "SiOCH": {"form": "a layer of SiC₄H₁₂N from SiMe₂(NMe₂)₂, held by Si–O bonds, in place of some of the face's H (SiMe₂(NMe₂)₂ + H* → SiC₄H₁₂N* + C₂H₇N)", "doubts": ["Some of these results are doubtful; see the notes after them."], "molecules_in_the_cell": 1, "molecules_per_nm2": 0.7, "height_Å": 3.2, "bonds_to_the_face": {"Si–O": {"for_each_molecule": 1.0, "mean_Å": 1.64}}, "share_of_the_face_hidden_from_above": 0.26, "widest_opening_from_above_Å": 9.1, "face's_protons_left_in_the_cell": {"O–H": 1}, "energy_of_adding_the_first_eV": {"r²SCAN+rVV10": -1.12, "rev-vdW-DF2": -1.04, "optB88-vdW": -1.25, "HSE06-D3(BJ)": -1.21, "ωB97M-V": -1.17, "spread": "0.21 eV (19%)"}, "loss_by_H₂": {"equation": "C₄H₁₂NSi* + H₂ → C₄H₁₃NSi + H*", "reaction_energy_with_the_by_product_in_the_gas_eV": {"r²SCAN+rVV10": 1.63, "rev-vdW-DF2": 1.53, "optB88-vdW": 1.8, "HSE06-D3(BJ)": 1.63, "ωB97M-V": 1.66, "spread": "0.27 eV (17%)"}, "vibrations": "calculated", "log10_rate_per_molecule_per_second": {"r²SCAN+rVV10": [-27.3, -21.5, -17.5], "rev-vdW-DF2": [-25.9, -20.4, -16.6], "optB88-vdW": [-27.0, -21.2, -17.3], "HSE06-D3(BJ)": [-27.5, -21.6, -17.6], "ωB97M-V": [-28.9, -22.8, -18.6], "spread": [3.0, 2.4, 2.0]}}, "notes_on_the_results": {"doubts": ["The layer that we call full hides 26% of the face, not counting the face's own groups, and has an opening 9.1 Å wide. One more molecule can be added, and only our criterion on its energy stops the layer there."]}}}, "precursor_on_a_full_layer": {"Ru(0001)": {"note": "These take the layer as given, though r²SCAN+rVV10 doesn't show it to stay at 150 or 250 or 350 °C.", "cell": "1.57 nm², with 178 atoms in the slab and its layer, 2×2 k-points and a cutoff of 540 eV", "whole_molecule": {"held_by": "no bond or hydrogen bond, going by distances", "shortest_distances_Å": {"its H to an inhibitor's H": 2.29}, "height_of_its_Co_above_the_undisturbed_layer's_highest_heavy_atom_Å": 1.3, "bader_charge_of_the_bound_molecule_e": -0.02, "binding_energy_eV": {"r²SCAN+rVV10": -0.53, "rev-vdW-DF2": -0.45, "optB88-vdW": -0.66, "spread": "0.21 eV (40%)"}, "vibrations": "estimated", "desorption": {"log10_rate_constant_per_second": {"r²SCAN+rVV10": [12.1, "at once", "at once"], "rev-vdW-DF2": ["at once", "at once", "at once"], "optB88-vdW": [10.7, 11.9, 12.8]}}}, "other_reactions": [{"equation": "[C₆H₁₇N₂Si]* + CoCp(CO)₂ → [C₆H₁₇N₂Si]Co(C₅H₅)(CO)* + CO, where the inhibitor's group is in square brackets", "r²SCAN+rVV10": {"reaction_energy_with_the_by_product_in_the_gas_eV": 1.46}}], "notes_on_the_results": {"doubts": ["The whole precursor binds more strongly once it has entered between the inhibitors, which is listed as a reaction."]}}, "SiOCH": {"cell": "1.45 nm², with 126 atoms in the slab and its layer, 1×1 k-points and a cutoff of 540 eV", "whole_molecule": {"held_by": "no bond or hydrogen bond, going by distances", "shortest_distances_Å": {"its H to the face's O": 2.38}, "height_of_its_Co_above_the_undisturbed_layer's_highest_heavy_atom_Å": 0.1, "bader_charge_of_the_bound_molecule_e": 0.0, "binding_energy_eV": {"r²SCAN+rVV10": -0.56, "rev-vdW-DF2": -0.5, "optB88-vdW": -0.74, "HSE06-D3(BJ)": -0.61, "spread": "0.24 eV (43%)"}, "vibrations": "estimated", "desorption": {"log10_prefactor_per_second_at_250_C": 17.2, "log10_rate_constant_per_second": {"r²SCAN+rVV10": [11.8, 12.8, "at once"], "rev-vdW-DF2": [12.5, "at once", "at once"], "optB88-vdW": [9.7, 11.1, 12.1], "HSE06-D3(BJ)": [11.2, 12.4, "at once"], "spread": [2.8, null, null]}}}, "fastest_reaction_by_r²SCAN+rVV10_at_250_C": {"equation": "[C₄H₁₂NSi]* + CoCp(CO)₂ → [C₄H₁₂NSi]Co(C₅H₅)(CO)* + CO, where the inhibitor's group is in square brackets", "doubts": ["Its by-product was started where a simple model of dispersion holds it well, so it may bind more strongly elsewhere on the surface."], "sort": "an attack at a lone pair of the inhibitor's N", "lengths_at_its_top_Å": {"Co–C, parting": 2.3, "Co–N, forming": 2.13}, "reaction_energy_with_the_by_product_in_the_gas_eV": {"r²SCAN+rVV10": 1.19, "rev-vdW-DF2": 1.21, "optB88-vdW": 1.06, "HSE06-D3(BJ)": 1.01, "spread": "0.20 eV (17%)"}, "desorption_barrier_of_the_by_product_eV": {"r²SCAN+rVV10": 0.22, "rev-vdW-DF2": 0.2, "optB88-vdW": 0.33, "HSE06-D3(BJ)": 0.26, "spread": "0.13 eV (59%)"}, "vibrations": "estimated", "log10_prefactor_per_second_at_250_C": 12.1}, "other_reactions": [{"equation": "O–H* + CoCp(CO)₂ → O–Co(CO)₂* + CpH", "r²SCAN+rVV10": {"reaction_energy_with_the_by_product_in_the_gas_eV": 2.19}}, {"equation": "CoCp(CO)₂ → Co(C₅H₅)(CO)* + CO"}]}}, "precursor_on_a_layer_with_one_molecule_missing": {"Ru(0001)": {"note": "These take the layer as given, though r²SCAN+rVV10 doesn't show it to stay at 150 or 250 or 350 °C.", "cell": "1.57 nm², with 152 atoms in the slab and its layer, 2×2 k-points and a cutoff of 540 eV", "not_searched": ["No further reaction was searched, since in the learned potential the precursor reacts freely with the face itself."], "whole_molecule": {"held_by": "bonding of its C to the face's Ru, bonding of its O to the face's Ru and bonding of its Co to the face's Ru", "shortest_distances_Å": {"its C to the face's Ru": 2.07}, "height_of_its_Co_above_the_undisturbed_layer's_highest_heavy_atom_Å": -2.4, "bader_charge_of_the_bound_molecule_e": -1.32, "binding_energy_eV": {"r²SCAN+rVV10": -3.49, "rev-vdW-DF2": -2.99, "optB88-vdW": -2.9, "spread": "0.59 eV (17%)"}, "vibrations": "estimated", "desorption": {"log10_prefactor_per_second_at_250_C": 19.6, "log10_rate_constant_per_second": {"r²SCAN+rVV10": [-21.2, -13.4, -8.1], "rev-vdW-DF2": [-15.3, -8.6, -4.1], "optB88-vdW": [-14.2, -7.7, -3.3], "spread": [7.0, 5.7, 4.8]}}}}, "SiOCH": "The cell holds one molecule, so this is the clean surface."}, "comparison": {"about": "These are calculated steps on ideal slabs, and no forecast of whether or where a film grows, even where the methods agree. A rule that we built on such steps called 22 of 50 published cases of selective deposition rightly (44%), where always saying “no selectivity” gets 25. What follows comes from the same states as the rates above. The precursor's uptake is how often an empty site gains it for at least a second. Where the bound molecule stays that long, every collision is assumed to count, less any that a calculated saddle before that state turns back. Otherwise it's the collisions times the chance of its likeliest reaction that leaves its central atom there. It has a range where a product can fall back or carry that atom off, or where the whole molecule, if it ignored its neighbours, would fill most sites but leaves within a second, as the further step that uses that state up takes a second or no time. Where r²SCAN+rVV10 has a by-product leave within that second, its calculated exit is the further step, and gives no range. By our own criterion the inhibitor stays where a lone molecule takes the layer's form within 100 s at 100 Pa, and then can't return to the gas within a second. A form that loses an H to a metal, or an acidic one to a bare metallic nitride's N or a metal's adsorbed O (whose hop to the metal is assumed), stays instead unless it's over 0.2 eV uphill in free energy, with that H adsorbed or gone as H₂ at 0.1 Pa, and always where we lack the H's energy. The layer is then taken to be complete, unless heat removes one of its molecules, or takes one over the top of a scission on a metal (other than a β hydrogen's), within a second, which may only thin it, and the precursor then has no rate. Nor has it where a form that wouldn't last crosses such a top, or loses one of two fragments other than H, sooner than it returns to the gas. Otherwise, where no form stays the surface is taken to be clean, though a few molecules may still break there, and where only another form does, whose layer wasn't calculated, the precursor has no rate. A layer is full by our own cut-off on what a further molecule gains, and a missing molecule's site is as it was before the inhibitor came. Further bonds, cross-links and reactions of a molecule's leftover ligands are left out, and only a few sorts of loss were searched. A form that has given off a by-product is assumed not to return, though on a hydroxylated oxide it might, by taking a neighbouring OH's proton.", "the_inhibitor's_fate": {"Ru(0001)": {"note": "These leave out a possible way of decomposing, which wasn't searched.", "r²SCAN+rVV10": ["thins or decomposes", "thins or decomposes", "thins or decomposes"], "rev-vdW-DF2": ["thins or decomposes", "thins or decomposes", "thins or decomposes"], "optB88-vdW": ["thins or decomposes", "thins or decomposes", "thins or decomposes"]}, "SiOCH": {"note": "These leave out its decomposition, which has no calculated rate.", "r²SCAN+rVV10": ["stays", "stays", "stays"], "rev-vdW-DF2": ["stays", "stays", "stays"], "optB88-vdW": ["stays", "stays", "stays"], "HSE06-D3(BJ)": ["stays", "stays", "stays"], "ωB97M-V": ["stays", "stays", "stays"]}}, "log10_of_the_precursor's_uptake_on_Ru(0001)_over_that_on_SiOCH": {"without the inhibitor": {"r²SCAN+rVV10": [19.4, 15.9, 13.9], "rev-vdW-DF2": [18.3, 15.6, 13.8], "optB88-vdW": [15.0, 12.6, 11.3], "spread": [4.4, 3.3, 2.6]}}, "at_250_C": {"the inhibitor": "By r²SCAN+rVV10, on Ru(0001) the inhibitor thins or decomposes, and on SiOCH it stays. On Ru(0001) heat breaks up a better-held molecule of the layer in very roughly 10^-11 s (C₆H₁₇N₂Si* → CH₂* + C₅H₁₅N₂Si*, -0.6 eV), though its fragments may rejoin. What that leaves can differ from the calculated gap. On Ru(0001) H₂ removes a better-held molecule of the layer in about 10^-2 s (C₆H₁₇N₂Si* + H₂ → SiMe₂(NMe₂)₂ + H*, +0.6 eV), which may only thin it, as it's crowded. What that leaves can differ from the calculated gap. On SiOCH one more molecule would still lower the free energy, by about 0.5 eV, so a real layer may be denser, and may block better. On SiOCH the layer that we call full hides only 26% of the face, not counting any groups of the face's own. On SiOCH each of its molecules keeps a reactive group on its Si, whose further reactions are left out. On SiOCH no rate is given for the layer's loss by heat.", "without the inhibitor": "By r²SCAN+rVV10, on Ru(0001) the precursor binds by 3.9 eV and stays, and is assumed to be taken up at every collision, which is an upper limit, as any barrier on its way in is left out. On SiOCH the precursor is taken up by reacting (O–H* + CoCp(CO)₂ → O–Co(CO)₂* + CpH), at under 10^-10 s⁻¹. Its calculated uptake is at least tenfold faster on Ru(0001) by all 3 methods."}}}